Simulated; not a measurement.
{"formula": "Ba3Ca4Mg", "space_group": "P4/mmm", "property": "relaxed structure and formation energy", "method": {"name": "r²SCAN", "program": "dft", "known_error": "On alloys and other crystals with few anions or none in our tests, it missed measured formation enthalpies by 0.05 eV per atom and volumes by 1.5% on average. Its competing phases and elements may have used any of our builds. Put on one zero, their energies agreed within 0.13 meV per atom in nine of ten, but about one magnetic run in fifty ended in another state."}, "notes": ["A learned potential took the relaxation's first steps, and DFT finished it. No distortion of lower symmetry was looked for, except any that an order of spins or orbitals brings, so the crystal may be unstable against one.", "The hull is built from a list of measured and predicted phases of these elements, in the same method. Most of those were relaxed by a learned potential and then loosely by DFT, which in a few left the potential's cell as it was.", "The states at the Fermi level are averaged over about 0.1 eV.", "A label such as Ba1 counts that element's sites, in the structure's order.", "The formation energy is relative to bcc Ba, fcc Ca and hcp Mg.", "Our list of phases has no other structure of this formula, so none was compared."], "caution": "Some of these results are doubtful; see the notes after them.", "values": {"formation_energy_eV_per_atom": 0.009, "energy_above_hull_meV_per_atom": 34, "cohesive_energy_eV_per_atom": 2.01, "band_gap_eV": 0.0, "states_at_fermi_level_per_eV_per_atom": 0.8, "unenhanced_sommerfeld_coefficient_mJ_per_K2_per_mol_of_atoms": 1.88, "density_g_per_cm3": 2.55, "volume_Å3_per_atom": 48.51, "magnetic_order": "antiferromagnetic", "kind_of_order_is_decided_in_this_method": true, "net_moment_μB_per_formula_unit": 0.0, "dimensions_of_bonding": 3, "is_polar": false, "nearest_neighbours_Å": {"Ca–Mg": 3.47, "Ca–Ca": 3.76, "Ba–Ba": 4.12}, "neighbours": {"Ba1": "4 Ba at 4.12 Å and 8 Ca at 4.29 Å [cuboctahedron]", "Ba2": "4 Ba at 4.12 Å and 8 Ca (4 at 4.31 and 4 at 4.35 Å) [cuboctahedron]", "Ca1": "4 Ca at 4.12 Å and 8 Ba (4 at 4.29 and 4 at 4.31 Å) [cuboctahedron]", "Ca2": "4 Mg at 3.47 Å, 5 Ca (1 at 3.76 and 4 at 4.12 Å) and 4 Ba at 4.35 Å", "Mg": "8 Ca at 3.47 Å [cube]"}, "lowest_mixture_of_other_formulas": [{"formula": "Ca", "share_of_atoms": 0.438}, {"formula": "Ba", "share_of_atoms": 0.375}, {"formula": "CaMg2", "space_group": "P6_3/mmc", "share_of_atoms": 0.188, "formation_energy_eV_per_atom": -0.131, "structure_is_from": "the Materials Project"}], "energy_above_that_mixture_meV_per_atom": 34}, "structure": {"cell": {"a": 4.117, "c": 22.89}, "sites": [["Ba", "1a", 0, 0, 0], ["Ba", "2g", 0, 0, 0.2765], ["Ca", "2h", 0.5, 0.5, 0.1375], ["Ca", "2h", 0.5, 0.5, 0.4178], ["Mg", "1b", 0, 0, 0.5]], "relaxed_in": "r²SCAN", "before_relaxation": {"source": "a calculated one from the Alexandria database", "space_group": "P4/mmm", "cell": {"a": 4.189, "c": 21.49}, "sites": [["Ba", "1a", 0, 0, 0], ["Ba", "2g", 0, 0, 0.2768], ["Ca", "2h", 0.5, 0.5, 0.1378], ["Ca", "2h", 0.5, 0.5, 0.4145], ["Mg", "1b", 0, 0, 0.5]]}}, "notes_on_the_results": {"notes": ["The relaxed crystal is itself among the listed phases, one from Alexandria.", "Only some starts reach its moments, and DFT often gives such a metal moments that the real one lacks, so this one's may not be real."]}, "run_times": {"relaxation_and_ground_state": ["The learned potential PET-MAD, first guess at the structure, which DFT may not use (8 atoms): 19 s on 4 vCPUs (Intel Xeon).", "r²SCAN single point, 7 runs: from 8 s (8 atoms, 98 k-points, light settings) to 1.7 min (8 atoms, 98 k-points, spin-polarised, light settings) on 4 vCPUs (AMD EPYC), summing to 4.5 min.", "r²SCAN single point, 2 runs (16 atoms, spin-polarised, light settings): 17 s (72 k-points) and 28 s (50 k-points) on 16 vCPUs (AMD EPYC).", "r²SCAN relaxation (8 atoms, 98 k-points, 5 steps): 32 s on 4 vCPUs (AMD EPYC).", "r²SCAN relaxation, 4 runs: from 17 s (8 atoms, 288 k-points, 5 steps) to 1.9 min (16 atoms, 144 k-points, spin-polarised, 4 steps) on 16 vCPUs (AMD EPYC), summing to 3.5 min.", "r²SCAN single point with band energies (16 atoms, 144 k-points, bands at 56 k-points, spin-polarised): 84 s on 16 vCPUs (AMD EPYC).", "Together these used 1.8 vCPU-hours."]}}